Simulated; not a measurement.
{"formula": "Y5CoZn4", "space_group": "P4/mmm", "property": "plasma frequency and Fermi velocity", "method": {"name": "r²SCAN", "program": "The DFT code and BoltzTraP2 26.3.1", "known_error": "In our tests on 28 metals, its plasma frequencies missed the measured ones by 13% in the median and were mostly too high, most of all in the magnets Fe and FeSn, at 1.7 and 2.6 times the measured."}, "notes": ["BoltzTraP2 interpolated the bands from 950 irreducible k-points. The sums over the Fermi surface are at 300 K, without spin–orbit coupling. The plasma frequency is Drude's, unscreened. All electrons are taken to have one mean free path λ, which isn't calculated. Correlations that make electrons heavier are left out.", "These are the figures of the magnetic order that is given, and can change much with that order.", "The remaining notes are on the crystal's structure and ground state.", "r²SCAN can give a metal moments that are too large, or that the real one lacks, and can choose the wrong order."], "caution": "The crystal's structure or ground state is in some doubt; see the notes after the results.", "structure": {"cell": {"a": 3.526, "c": 17.733}, "sites": [["Y", "1a", 0, 0, 0], ["Y", "2g", 0, 0, 0.2029], ["Y", "2g", 0, 0, 0.4079], ["Co", "1d", 0.5, 0.5, 0.5], ["Zn", "2h", 0.5, 0.5, 0.1015], ["Zn", "2h", 0.5, 0.5, 0.3046]], "relaxed_in": "r²SCAN", "starting_structure": "a calculated one from the Alexandria database"}, "values": {"plasma_frequency_eV": 3.23, "rms_fermi_velocity_1e5_m_per_s": 3.47, "resistivity_times_mean_free_path_1e-16_ohm_m2": 17.4, "lowest_plasma_frequency_eV": 2.06, "highest_plasma_frequency_eV": 3.68, "resistivity_times_mean_free_path_along_best_axis_1e-16_ohm_m2": 13.9, "resistivity_times_mean_free_path_along_worst_axis_1e-16_ohm_m2": 34.9}, "ground_state": {"method": "r²SCAN", "program": "dft", "energy_above_hull_meV_per_atom": 0, "magnetic_order": "antiferromagnetic", "kind_of_order_is_decided_in_this_method": false}, "notes_on_the_results": {"notes": ["The plasma frequency is 3.68 eV in the ab plane and 2.06 along c, with a root mean square of 3.23. On their own k-mesh, these sums have 0.73 states per eV and atom at the Fermi level.", "The resistivity times λ is 13.9 × 10⁻¹⁶ Ω m² in the ab plane and 34.9 along c, with a harmonic mean of 17.4.", "The remaining notes are on the crystal's structure and ground state.", "The magnetic order is undecided, since the lowest states are too close to rank with confidence."]}, "run_times": {"this_property": ["r²SCAN single point with band energies, 10 runs (20 atoms, 196 k-points, spin-polarised): from 34 s (bands at 36 k-points) to 2.9 min (bands at 320 k-points) on 16 vCPUs (AMD EPYC), summing to 21 min.", "BoltzTraP2, band interpolation and Boltzmann transport, 5 runs (20 atoms, 34 bands): from 7 s (36 irreducible k-points) to 19 s (950 irreducible k-points) on 4 vCPUs (AMD EPYC), summing to 52 s.", "Together these used 5.7 vCPU-hours."]}}